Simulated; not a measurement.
{"property": "formation energy and charge levels of a defect in a 2D semiconductor or insulator", "host": "monolayer MoS₂ (2H)", "formula": "MoS2", "defect": "Ni on a site of Mo beside O on a site of S", "symbol": "Ni_Mo–O_S", "series": ["Atoms on a site of Mo, beside O on a site of S, in monolayer MoS₂, with what is put in changing", "Monolayers with Ni on the site of a cation beside O on the site of an anion, with the host changing"], "method": "Plane-wave PAW DFT in our DFT code, on a free-standing monolayer that repeats only in its plane, with no symmetry and no vibrations. r²SCAN+rVV10 made 115 rough relaxations in a cell of 48 sites at one k-point, from different sites, remade bonds, random moves and net spins, and from the lowest neutral shapes among 120 relaxations in a learned potential. The search had no starts from the learned potential PET-MAD. In 3,051 other cases its starts gave a neutral form over 0.1 eV (4% of a typical gap) below the other first starts' in 1.0%, and such a form of another defect in 2.4%. That test covered only neutral states. r²SCAN+rVV10 relaxed the lowest few at each charge in the main cell of 108 sites at Γ, and HSE06, which has no dispersion here, relaxed the lowest few of those, and each charge's shape at the next. r²SCAN+rVV10 also tried HSE06's lowest. rev-vdW-DF2 relaxed only r²SCAN+rVV10's lowest, or failing that HSE06's. Each of these three functionals has its own lattice, which is held. Forces were brought under 0.025 eV/Å. The charges from −2 to +2 were tried. The screened hybrid is a single point on HSE06's structure. It is r²SCAN with a share of exact exchange that follows the sheet's calculated screening, from 6% at short range to 100% at long range. Spin–orbit coupling is only in the values that name it, which are single points with any moment along the normal. Each listed charge's lowest state in the main cell was tested by our DFT code's search for lower electronic states. A charged cell is corrected to a lone defect by our own form of the dielectric-slab correction (after Komsa and others, Phys. Rev. X 4, 031044), with r²SCAN+rVV10's static polarisabilities and the far atoms' potentials.", "lab_check_and_known_error": "This kind missed its lab check for levels, sites and ionisation energies, and passed it for the type of doping. The levels were measured by tunnelling in Mo and W dichalcogenides on substrates, while these sheets are free, and are themselves uncertain by 0.1 to 0.35 eV. With spin–orbit shifts added, HSE06's one-electron levels missed 21 measured depths by 0.30 eV on average (14% of the gap, against a mark of 10%), mostly by being shallower, and ordered 87% of clearly different pairs rightly. Its charge transition levels missed 12 by 0.29 eV (15%), the screened hybrid's by 0.27 (14%), and both ordered only 55% rightly. HSE06 had the measured type of doping in 24 of 26 cases, and the site, shape or spin in 10 of 14, some of them measured on thicker crystals, and two hosts' ionisation energies missed by 3% on average. Before doubtful measurements were set aside those were 25 of 29, 10 of 15 and, for three hosts, 6%. No formation energy was checked against a measurement. In r²SCAN+rVV10, and mostly in Mo and W dichalcogenides, a cell about twice as large moved formation energies and levels by 0.02 eV on average (under 1% of the mean energy or gap), though a shallow carrier's can move by 0.2. In that functional VASP repeated 49 formation energies to 0.02 eV on average (0.7% of their mean size), and 99 levels to under 0.01 eV (0.3% of the gap). In 59 cases from across this kind, a search with three times the starts found an HSE06 state that was over 0.1 eV lower (4% of a typical gap) at 10 of 195 charges, by up to 0.85 eV, though at none in a Mo or W dichalcogenide.", "definitions": "A defect counts as named while its guests stay near their sites and no other atom leaves its own by most of a bond. Other defects of the same atoms, such as swaps, weren't searched in full. Charge transition levels are thermodynamic, between the lowest shapes and spins found at each charge, and include the weakly screened energy of charging a sheet in vacuum. Of the band gaps, only the screened hybrid's and G₀W₀'s have that energy too, so a level just beyond another method's edge (a negative depth) can be inside a free sheet's gap. The screened hybrid's depths can be a few tenths of an eV too large, as its gap is mostly wider than G₀W₀'s and lacks spin–orbit coupling. A substrate or a dielectric would narrow the gap, and make donors and acceptors shallower. A carrier spreads over the cell if its mean weight on the outer half of the atoms is over 60% of that on all. A charge that is only such a carrier isn't counted, and a method that doesn't hold a charge has no value for its levels. A defect that is positive at mid-gap acts as a donor, and one that is negative as an acceptor, while a neutral one may still be a deep trap. There two charges are given where a level lies within 0.1 eV, and a neutral defect's spread carrier counts as given up. The screening length is 2π times the in-plane polarisability. One-electron levels are Kohn–Sham eigenvalues above that method's valence band, aligned by the far atoms with no charge correction. They're among the ten bands on either side of the last filled one, less those that spread over the cell. Without spin or spin–orbit coupling each holds two electrons. HSE06's solid reservoirs have r²SCAN+rVV10's cells, which are scaled to its own minimum unless they hold layers, chains or molecules. In a limit that is rich in one of the host's elements, the monolayer sets the other's, and no further compound is considered. A method in which the monolayer is unstable against its elements has no such limits. Heights count from the bent sheet, and nearest atoms are in Å from the defect's middle, with z along the normal. Moments are Hirshfeld's. A small v is a vacancy.", "notes": ["The functionals differ over magnetic metals, and HSE06 suits them least, so formation energies from metallic Ni are less sure, though the levels don't rest on that. In HSE06, r²SCAN+rVV10 and rev-vdW-DF2 that metal has 0.9, 0.7 and 0.6 μB, and a cohesion of 3.4, 4.8 and 4.9 eV an atom.", "Ni_Mo–O_S(0) has another spin within 0.05 eV in HSE06, so its spin is undecided.", "Ni_Mo–O_S(0) has opposed moments in HSE06, which favours them, so it may be a broken-symmetry stand-in for the true spin state. Its largest moment is 0.4 μB there, and 0.3 in r²SCAN+rVV10.", "Ni_Mo–O_S(-1) is counted, in r²SCAN+rVV10 and the runs that start from it, with another shape. There: One Ni lies 0.23 Å along the normal and 0.53 Å sideways from a site of Mo, with 5 S at 2.21 (×4) and 2.48 Å and 4 Mo at 2.77 (×2) and 3.29 (×2) Å. One O lies 0.41 Å inwards and 0.25 Å sideways from a site of S, with 2 Mo at 1.96 Å. The two sites are 2.40 Å apart. The Ni and the O are 2.99 Å apart.", "Ni_Mo–O_S(-1) has another spin within 0.05 eV in HSE06, so its spin is undecided.", "Ni_Mo–O_S(-1) has opposed moments in HSE06, which favours them, so it may be a broken-symmetry stand-in for the true spin state. Its largest moment is 0.4 μB there, and 0.4 in r²SCAN+rVV10.", "Ni_Mo–O_S(-2) has another spin within 0.05 eV in HSE06, so its spin is undecided.", "Ni_Mo–O_S(-2) has opposed moments in HSE06, which favours them, so it may be a broken-symmetry stand-in for the true spin state. Its largest moment is 0.5 μB there, and 0.3 in r²SCAN+rVV10.", "In HSE06 the level to the charge +2 lies well inside the valence band, and isn't listed.", "In the screened hybrid the charge -2 is stable over less than 0.15 eV, which is within the method's error."], "host_values": {"lattice_constants_Å": {"HSE06": [3.15], "r²SCAN+rVV10": [3.172], "rev-vdW-DF2": [3.17]}, "bonds_in_HSE06_Å": {"Mo–S": [2.39]}, "band_gap_eV": {"HSE06": 2.22, "screened hybrid": 2.75, "r²SCAN+rVV10": 1.77, "rev-vdW-DF2": 1.73, "r²SCAN+rVV10 with spin–orbit coupling": 1.73, "G₀W₀ from r²SCAN, on HSE06's structure": 2.49}, "valence_band_from_the_vacuum_eV": {"HSE06": -6.38, "screened hybrid": -6.66, "r²SCAN+rVV10": -6.16, "rev-vdW-DF2": -6.16, "r²SCAN+rVV10 with spin–orbit coupling": -6.12}, "static_screening_length_in_r²SCAN+rVV10_Å": 42.2, "formation_energy_eV_per_formula_unit": {"HSE06": -2.92, "r²SCAN+rVV10": -2.78, "rev-vdW-DF2": -2.68}}, "formation_energy_when_neutral_eV": {"from fcc Ni, O₂ gas, bcc Mo and α-S": {"HSE06": 3.71, "r²SCAN+rVV10": 3.06, "rev-vdW-DF2": 2.95}, "on the two limits": "They are lower bounds, since a guest's own compounds with the host's elements may form first, which can raise them by several eV.", "Mo-rich, with Ni from fcc Ni and O from O₂ gas": {"HSE06": 2.25, "r²SCAN+rVV10": 1.67, "rev-vdW-DF2": 1.61}, "S-rich, with Ni from fcc Ni and O from O₂ gas": {"HSE06": 0.79, "r²SCAN+rVV10": 0.28, "rev-vdW-DF2": 0.27}}, "energy_to_part_it_into_its_two_neutral_defects_eV": {"HSE06": 0.3, "r²SCAN+rVV10": 0.25, "rev-vdW-DF2": 0.26}, "charge_with_the_Fermi_level_at_mid_gap": {"HSE06": "0", "screened hybrid": "0", "r²SCAN+rVV10": "0", "rev-vdW-DF2": "0"}, "charges_stable_within_the_gap": {"HSE06": [1, 0, -1], "screened hybrid": [1, 0, -1, -2]}, "charge_transition_levels": [{"transition": "(+1/0)", "from_the_vacuum_eV": {"HSE06": -5.97, "screened hybrid": -5.95, "r²SCAN+rVV10": -5.94, "rev-vdW-DF2": -5.95, "r²SCAN+rVV10 with spin–orbit coupling": -5.94}, "above_the_valence_band_eV": {"HSE06": 0.41, "screened hybrid": 0.71, "r²SCAN+rVV10": 0.22, "rev-vdW-DF2": 0.21, "r²SCAN+rVV10 with spin–orbit coupling": 0.18}, "below_the_conduction_band_eV": {"HSE06": 1.82, "screened hybrid": 2.04, "r²SCAN+rVV10": 1.55, "rev-vdW-DF2": 1.52, "r²SCAN+rVV10 with spin–orbit coupling": 1.54}}, {"transition": "(0/-1)", "caution": "Some of these results are doubtful; see the notes after them.", "from_the_vacuum_eV": {"HSE06": -4.93, "screened hybrid": -4.85, "r²SCAN+rVV10": -4.87, "rev-vdW-DF2": -4.89, "r²SCAN+rVV10 with spin–orbit coupling": -4.87}, "above_the_valence_band_eV": {"HSE06": 1.44, "screened hybrid": 1.81, "r²SCAN+rVV10": 1.29, "rev-vdW-DF2": 1.27, "r²SCAN+rVV10 with spin–orbit coupling": 1.25}, "below_the_conduction_band_eV": {"HSE06": 0.78, "screened hybrid": 0.94, "r²SCAN+rVV10": 0.48, "rev-vdW-DF2": 0.46, "r²SCAN+rVV10 with spin–orbit coupling": 0.48}, "notes_on_the_results": {"caution": ["At the charge -1, r²SCAN+rVV10 has another shape or spin than HSE06, and rev-vdW-DF2 starts from that."]}}, {"transition": "(-1/-2)", "caution": "Some of these results are doubtful; see the notes after them.", "from_the_vacuum_eV": {"HSE06": -3.99, "screened hybrid": -3.96, "r²SCAN+rVV10": -3.98, "rev-vdW-DF2": -4.0, "r²SCAN+rVV10 with spin–orbit coupling": -3.98}, "above_the_valence_band_eV": {"HSE06": 2.39, "screened hybrid": 2.7, "r²SCAN+rVV10": 2.18, "rev-vdW-DF2": 2.16, "r²SCAN+rVV10 with spin–orbit coupling": 2.15}, "below_the_conduction_band_eV": {"HSE06": -0.17, "screened hybrid": 0.05, "r²SCAN+rVV10": -0.42, "rev-vdW-DF2": -0.43, "r²SCAN+rVV10 with spin–orbit coupling": -0.42}, "notes_on_the_results": {"caution": ["At the charge -1, r²SCAN+rVV10 has another shape or spin than HSE06, and rev-vdW-DF2 starts from that."]}}], "agreement_of_the_methods": "HSE06, r²SCAN+rVV10 and rev-vdW-DF2 agree on the sign of the formation energy from the elements, and span 0.76 eV, or 20% of the largest. HSE06, screened hybrid, r²SCAN+rVV10 and rev-vdW-DF2 agree on its charge at mid-gap. From the vacuum, the 4 functionals' (+1/0) levels span 0.03 eV, or 1% of HSE06's gap. From the vacuum, the 4 functionals' (0/-1) levels span 0.08 eV, or 4% of HSE06's gap. From the vacuum, the 4 functionals' (-1/-2) levels span 0.04 eV, or 2% of HSE06's gap.", "states": [{"charge": 1, "method": "HSE06", "net_spin_μB": 1, "structure": "One Ni lies 0.22 Å along the normal and 0.45 Å sideways from a site of Mo, with 5 S at 2.20 (×2), 2.24 (×2) and 2.48 Å and 4 Mo at 2.80, 2.83, 3.14 and 3.28 Å. One O lies 0.38 Å inwards and 0.33 Å sideways from a site of S, with 2 Mo at 1.91 and 1.98 Å. The two sites are 2.39 Å apart. The Ni and the O are 2.97 Å apart.", "largest_moments_μB": ["Mo 0.40", "Mo 0.35", "Mo 0.10", "Ni 0.08"], "Bader_charges_e": ["Ni +0.53", "O -1.01"], "one_electron_levels_in_the_gap_eV": {"HSE06": ["0.19: up, filled, 64% on Mo, 31% on S", "1.10: up, empty, 56% on Mo, 34% on S, 6% on Ni", "1.28: up, empty, 49% on Mo, 34% on S, 15% on Ni", "1.90: up, empty, 51% on S, 31% on Ni, 18% on Mo", "2.10: up, empty, 70% on Mo, 25% on S, 5% on Ni", "1.11: down, empty, 61% on Mo, 32% on S, 5% on Ni", "1.27: down, empty, 46% on Mo, 39% on S, 15% on Ni", "1.49: down, empty, 60% on Mo, 29% on S, 8% on Ni", "2.00: down, empty, 55% on S, 35% on Ni, 10% on Mo"], "r²SCAN+rVV10 with spin–orbit coupling": ["0.19: filled", "0.63 (×2): empty", "0.81 (×2): empty", "0.93: empty", "1.09: empty", "1.17: empty", "1.59: empty"]}, "charge_correction_eV": 0.73, "nearest_atoms": ["Ni -0.04 -1.30 -0.27", "O 0.04 1.30 1.17", "Mo -1.39 1.92 0.07", "Mo 1.55 1.92 0.04", "S 1.47 -1.67 1.34", "S -1.64 -1.85 -1.66", "S 1.62 -1.78 -1.64", "S -1.49 -1.74 1.37", "S 0.05 0.86 -1.50", "Mo -1.59 -3.62 -0.10", "Mo 1.62 -3.59 -0.09", "S -1.52 3.74 1.59", "S 1.61 3.74 1.58", "S -3.03 0.94 1.56", "S 3.14 0.96 1.56", "Mo -3.14 -0.88 -0.04", "Mo 3.20 -0.82 -0.05", "S 0.03 -4.53 -1.63", "Mo 0.04 4.63 0.02", "S 0.03 -4.47 1.46"], "next_states_found": [{"higher_by_eV": {"HSE06": 0.16}, "net_spin_μB": 1, "structure": "One Ni lies 0.36 Å along the normal and 0.22 Å sideways from a site of Mo, with 5 S at 2.27 (×2), 2.32 and 2.45 (×2) Å and 4 Mo at 3.00 (×2) and 3.18 (×2) Å. One O lies 0.39 Å inwards and 0.35 Å sideways from a site of S, with 2 Mo at 1.94 Å. The two sites are 2.39 Å apart. The Ni and the O are 2.85 Å apart."}, {"higher_by_eV": {"HSE06": 0.26}, "net_spin_μB": 3, "structure": "One Ni lies 0.19 Å sideways from a site of Mo, with 1 O at 2.08 Å, 5 S at 2.41 (×2) and 2.44 (×3) Å and 4 Mo at 2.98 (×2) and 3.13 (×2) Å. One O lies 0.53 Å inwards and 0.17 Å sideways from a site of S, with 2 Mo at 1.99 Å and 1 Ni at 2.08 Å. The two sites are 2.39 Å apart. The Ni and the O are 2.08 Å apart."}]}, {"charge": 0, "method": "HSE06", "net_spin_μB": 0, "structure": "One Ni lies 0.21 Å along the normal and 0.50 Å sideways from a site of Mo, with 5 S at 2.19 (×2), 2.22 (×2) and 2.48 Å and 4 Mo at 2.78 (×2) and 3.24 (×2) Å. One O lies 0.39 Å inwards and 0.29 Å sideways from a site of S, with 2 Mo at 1.95 Å. The two sites are 2.38 Å apart. The Ni and the O are 2.96 Å apart.", "largest_moments_μB": ["Mo 0.41", "Mo -0.41", "Mo -0.30", "Mo 0.30"], "Bader_charges_e": ["Ni +0.55", "O -1.02"], "one_electron_levels_in_the_gap_eV": {"HSE06": ["0.42: up, filled, 61% on Mo, 32% on S", "1.47: up, empty, 50% on Mo, 38% on S, 12% on Ni", "1.61: up, empty, 57% on Mo, 30% on S, 10% on Ni", "2.18: up, empty, 55% on Mo, 32% on S, 14% on Ni", "0.42: down, filled, 61% on Mo, 32% on S", "1.47: down, empty, 50% on Mo, 38% on S, 12% on Ni", "1.61: down, empty, 57% on Mo, 30% on S, 10% on Ni", "2.18: down, empty, 55% on Mo, 32% on S, 13% on Ni"], "r²SCAN+rVV10 with spin–orbit coupling": ["0.04 (×2): filled", "0.43 (×2): filled", "0.99 (×2): empty", "1.08 (×2): empty", "1.40 (×2): empty"]}, "nearest_atoms": ["Ni 0.00 -1.30 -0.27", "O 0.00 1.30 1.15", "Mo -1.48 1.94 0.05", "Mo 1.48 1.94 0.05", "S 1.48 -1.65 1.35", "S -1.48 -1.65 1.35", "S 1.64 -1.76 -1.65", "S -1.64 -1.77 -1.65", "S 0.00 0.85 -1.49", "Mo 1.62 -3.55 -0.10", "Mo -1.62 -3.55 -0.10", "S -1.56 3.77 1.58", "S 1.56 3.77 1.58", "S 3.09 1.00 1.55", "S -3.09 1.00 1.55", "Mo 3.19 -0.79 -0.05", "Mo -3.19 -0.79 -0.05", "S 0.00 -4.47 -1.62", "Mo 0.00 4.67 0.02", "S 0.00 -4.41 1.46"], "next_states_found": [{"higher_by_eV": {"HSE06": 0.01}, "net_spin_μB": 2, "structure": "One Ni lies 0.20 Å along the normal and 0.48 Å sideways from a site of Mo, with 5 S at 2.20 (×2), 2.22 (×2) and 2.52 Å and 4 Mo at 2.79 (×2) and 3.24 (×2) Å. One O lies 0.40 Å inwards and 0.29 Å sideways from a site of S, with 2 Mo at 1.95 Å. The two sites are 2.39 Å apart. The Ni and the O are 2.93 Å apart."}, {"higher_by_eV": {"HSE06": 0.11}, "net_spin_μB": 2, "structure": "One Ni lies 0.33 Å along the normal and 0.29 Å sideways from a site of Mo, with 5 S at 2.27 (×2), 2.33, 2.40 and 2.48 Å and 4 Mo at 2.93, 2.98, 3.11 and 3.29 Å. One O lies 0.40 Å inwards and 0.31 Å sideways from a site of S, with 2 Mo at 1.91 and 1.98 Å. The two sites are 2.39 Å apart. The Ni and the O are 2.84 Å apart."}]}, {"charge": -1, "method": "HSE06", "net_spin_μB": 1, "structure": "One Ni lies 0.05 Å along the normal and 0.58 Å sideways from a site of Mo, with 4 S at 2.19 Å and 4 Mo at 2.74 (×2) and 3.23 (×2) Å. From it, that site's other neighbours are 1 S at 3.03 Å. One O lies 0.52 Å inwards and 0.26 Å sideways from a site of S, with 2 Mo at 1.94 Å. The two sites are 2.39 Å apart. The Ni and the O are 2.86 Å apart.", "largest_moments_μB": ["Mo 0.44", "Mo -0.39", "Ni 0.38", "Mo 0.30", "Mo -0.26", "Mo 0.22", "Mo 0.15"], "Bader_charges_e": ["Ni +0.58", "O -1.03"], "one_electron_levels_in_the_gap_eV": {"HSE06": ["0.02: up, filled, 56% on Mo, 38% on S, 6% on O", "0.60: up, filled, 55% on Mo, 38% on S", "0.75: up, filled, 54% on Mo, 35% on S, 11% on Ni", "1.72: up, empty, 64% on Mo, 28% on S", "0.05: down, filled, 45% on Mo, 45% on S, 9% on O", "0.64: down, filled, 57% on Mo, 36% on S", "1.66: down, empty, 55% on Mo, 33% on S, 10% on Ni", "2.01: down, empty, 57% on Mo, 24% on S, 17% on Ni"], "r²SCAN+rVV10 with spin–orbit coupling": ["0.15 (×2): filled", "0.62: filled", "0.80 (×2): filled", "1.20: empty", "1.23: empty", "1.30: empty", "1.59: empty", "1.64: empty"]}, "charge_correction_eV": 0.78, "nearest_atoms": ["Ni 0.00 -1.33 -0.09", "O 0.00 1.33 0.97", "Mo -1.47 2.02 -0.07", "Mo 1.47 2.05 -0.09", "S -1.58 -1.69 -1.55", "S -1.53 -1.64 1.44", "S 1.57 -1.69 -1.56", "S 1.53 -1.63 1.45", "S 0.02 1.21 -1.75", "Mo 1.60 -3.54 -0.03", "Mo -1.62 -3.54 -0.03", "S -1.55 3.81 1.51", "S 1.55 3.82 1.51", "S 3.03 1.07 1.49", "S -3.04 1.07 1.50", "Mo -3.17 -0.76 -0.03", "Mo 3.18 -0.76 -0.04", "S 0.00 -4.43 -1.56", "S 0.00 -4.40 1.52", "Mo 0.00 4.76 -0.05"], "next_states_found": [{"higher_by_eV": {"HSE06": 0.02}, "net_spin_μB": 3, "structure": "One Ni lies 0.16 Å along the normal and 0.48 Å sideways from a site of Mo, with 5 S at 2.20 (×4) and 2.71 Å and 4 Mo at 2.80 (×2) and 3.22 (×2) Å. One O lies 0.44 Å inwards and 0.31 Å sideways from a site of S, with 2 Mo at 1.95 Å. The two sites are 2.39 Å apart. The Ni and the O are 2.90 Å apart."}, {"higher_by_eV": {"HSE06": 0.06}, "net_spin_μB": 1, "structure": "One Ni lies 0.20 Å along the normal and 0.53 Å sideways from a site of Mo, with 5 S at 2.19 (×2), 2.21 (×2) and 2.53 Å and 4 Mo at 2.76 (×2) and 3.26 (×2) Å. One O lies 0.42 Å inwards and 0.26 Å sideways from a site of S, with 2 Mo at 1.95 Å. The two sites are 2.39 Å apart. The Ni and the O are 2.96 Å apart."}]}, {"charge": -2, "method": "HSE06", "net_spin_μB": 0, "structure": "One Ni lies 0.64 Å sideways from a site of Mo, with 4 S at 2.18 Å and 4 Mo at 2.70 (×2) and 3.25 (×2) Å. From it, that site's other neighbours are 1 S at 3.17 Å. One O lies 0.58 Å inwards and 0.23 Å sideways from a site of S, with 2 Mo at 1.92 and 1.95 Å. The two sites are 2.38 Å apart. The Ni and the O are 2.84 Å apart.", "largest_moments_μB": ["Mo -0.50", "Mo -0.42", "Ni 0.34", "Mo 0.25", "Mo 0.19", "Mo 0.16", "Mo 0.12"], "Bader_charges_e": ["Ni +0.58", "O -1.03"], "one_electron_levels_in_the_gap_eV": {"HSE06": ["0.05: up, filled, 56% on Mo, 39% on S", "0.17: up, filled, 51% on S, 34% on Mo, 14% on O", "0.88: up, filled, 46% on Mo, 41% on S, 12% on Ni", "1.02: up, filled, 64% on Mo, 30% on S", "1.97: up, empty, 65% on Mo, 28% on S, 5% on O", "0.05: down, filled, 48% on S, 46% on Mo", "0.14: down, filled, 45% on S, 43% on Mo, 11% on O", "0.84: down, filled, 57% on Mo, 36% on S", "0.92: down, filled, 59% on Mo, 35% on S, 5% on Ni", "2.08: down, empty, 52% on Mo, 25% on S, 22% on Ni"], "r²SCAN+rVV10 with spin–orbit coupling": ["0.09 (×2): filled", "0.24 (×2): filled", "0.88: filled", "0.94 (×2): filled", "1.00: filled", "1.48 (×2): empty"]}, "charge_correction_eV": 3.09, "nearest_atoms": ["Ni 0.00 -1.34 -0.04", "O 0.00 1.34 0.91", "Mo 1.45 2.09 -0.10", "Mo -1.49 2.08 -0.11", "S -1.56 -1.63 -1.52", "S 1.57 -1.65 -1.52", "S -1.55 -1.60 1.47", "S 1.55 -1.61 1.47", "S -0.01 1.30 -1.80", "Mo 1.62 -3.50 -0.01", "Mo -1.63 -3.49 -0.01", "S 1.54 3.86 1.50", "S -1.55 3.86 1.49", "S 3.02 1.13 1.48", "S -3.04 1.13 1.49", "Mo -3.19 -0.70 -0.03", "Mo 3.19 -0.72 -0.03", "S 0.00 -4.37 -1.54", "S -0.01 -4.36 1.53", "Mo -0.01 4.81 -0.06"], "next_states_found": [{"higher_by_eV": {"HSE06": 0.02}, "net_spin_μB": 4, "structure": "One Ni lies 0.33 Å along the normal and 0.25 Å sideways from a site of Mo, with 5 S at 2.28 (×2), 2.38 and 2.41 (×2) Å and 4 Mo at 2.99 (×2) and 3.20 (×2) Å. One O lies 0.42 Å inwards and 0.31 Å sideways from a site of S, with 2 Mo at 1.95 Å. The two sites are 2.39 Å apart. The Ni and the O are 2.81 Å apart."}, {"higher_by_eV": {"HSE06": 0.06}, "net_spin_μB": 2, "structure": "One Ni lies 0.12 Å along the normal and 0.57 Å sideways from a site of Mo, with 4 S at 2.19 Å and 4 Mo at 2.75 (×2) and 3.25 (×2) Å. From it, that site's other neighbours are 1 S at 2.81 Å. One O lies 0.48 Å inwards and 0.26 Å sideways from a site of S, with 2 Mo at 1.94 Å. The two sites are 2.39 Å apart. The Ni and the O are 2.90 Å apart."}]}], "lowest_neutral_shapes_of_the_search": [{"method": "r²SCAN+rVV10, roughly, in the small cell", "above_the_lowest_eV": 0.0, "net_spin_μB": 2, "structure": "One Ni lies 0.23 Å along the normal and 0.47 Å sideways from a site of Mo, with 5 S at 2.20 (×2), 2.23 (×2) and 2.46 Å and 4 Mo at 2.81 (×2) and 3.25 (×2) Å. One O lies 0.38 Å inwards and 0.30 Å sideways from a site of S, with 2 Mo at 1.96 Å. The two sites are 2.40 Å apart. The Ni and the O are 2.98 Å apart."}, {"method": "r²SCAN+rVV10, roughly, in the small cell", "above_the_lowest_eV": 0.28, "net_spin_μB": 0, "structure": "One Ni lies 0.33 Å along the normal and 0.58 Å sideways from a site of Mo, with 1 O at 1.95 Å, 4 S at 2.17, 2.21, 2.23 and 2.41 Å and 3 Mo at 2.66, 2.80 and 3.08 Å. From it, that site's other neighbours are 1 S at 3.31 Å. One O lies 0.67 Å inwards from a site of S, with 1 Ni at 1.95 Å and 2 Mo at 2.01 and 2.04 Å. The two sites are 2.40 Å apart. The Ni and the O are 1.95 Å apart."}, {"method": "r²SCAN+rVV10, roughly, in the small cell", "above_the_lowest_eV": 0.44, "net_spin_μB": 4, "structure": "One Ni lies 0.07 Å along the normal and 0.15 Å sideways from a site of Mo, with 1 O at 2.09 Å, 5 S at 2.38, 2.41 (×2), 2.42 and 2.44 Å and 6 Mo at 2.96, 3.08 (×2), 3.24, 3.30 and 3.33 Å. One O lies 0.54 Å inwards and 0.10 Å sideways from a site of S, with 2 Mo at 1.99 and 2.03 Å and 1 Ni at 2.09 Å. The two sites are 2.40 Å apart. The Ni and the O are 2.10 Å apart."}, {"method": "r²SCAN+rVV10, roughly, in the small cell", "above_the_lowest_eV": 0.59, "net_spin_μB": 2, "structure": "One Ni lies 0.24 Å along the normal and 0.38 Å sideways from a site of Mo, with 1 O at 2.00 Å, 4 S at 2.28, 2.31 and 2.42 (×2) Å and 3 Mo at 2.81, 2.94 and 3.02 Å. From it, that site's other neighbours are 1 S at 3.11 Å. One O lies 0.41 Å inwards and 0.23 Å sideways from a site of S, with 1 Ni at 2.00 Å and 2 Mo at 2.00 and 2.03 Å. The two sites are 2.40 Å apart. The Ni and the O are 1.99 Å apart."}], "run_times": ["r²SCAN+rVV10 single point in our DFT code (48 atoms): 16 s on 4 vCPUs (AMD EPYC).", "r²SCAN+rVV10 rough relaxations of the search, up to eight in turn, in our DFT code, 22 runs (48 atoms): 97 to 1,017 s each on 4 vCPUs (AMD EPYC 9755).", "relaxations with a learned potential, and not DFT (48 atoms): 6 s on one shared H100.", "r²SCAN+rVV10 single point in our DFT code, 7 runs (108 atoms): 28 to 188 s each on 16 vCPUs (AMD EPYC, AMD EPYC 9755, Intel Xeon 6975P-C, Intel Xeon Platinum 8488C).", "r²SCAN+rVV10 relaxation in our DFT code, 24 runs (108 atoms): 105 to 517 s each on 16 vCPUs (AMD EPYC 9755, Intel Xeon Platinum 8488C).", "HSE06 single point in our DFT code (108 atoms): 13 s on one H200.", "HSE06 relaxation in our DFT code, 23 runs (108 atoms): 17 to 32 s each on one H100.", "HSE06 search for a lower electronic state in our DFT code, 7 runs (108 atoms): 59 to 102 s each on one H100.", "r²SCAN+rVV10 search for a lower electronic state in our DFT code, 8 runs (108 atoms): 586 to 1,750 s each on 16 vCPUs (AMD EPYC 9755, Intel Xeon 6975P-C).", "screened hybrid single point in our DFT code (108 atoms): 24 s on one H200.", "screened hybrid single point with a search for a lower electronic state in our DFT code, 5 runs (108 atoms): 43 to 133 s each on one H100.", "rev-vdW-DF2 single point in our DFT code (108 atoms): 30 s on 16 vCPUs (AMD EPYC).", "rev-vdW-DF2 relaxation with a search for a lower electronic state in our DFT code, 5 runs (108 atoms): 136 to 569 s each on 16 vCPUs (AMD EPYC 9755).", "r²SCAN+rVV10 spin–orbit single point in our DFT code (108 atoms): 11 s on one H200.", "r²SCAN+rVV10 spin–orbit single point with a search for a lower electronic state in our DFT code, 5 runs (108 atoms): 18 to 45 s each on one H100."]}